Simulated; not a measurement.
{"formula": "MgTi2O5", "space_group": "Cmcm", "property": "point defect", "of": {"defect": "Al on Ti's site"}, "method": {"name": "HSE06 supercell at one k-point, with the atoms held where r²SCAN left them after a search in PBEsol, and corrected for its size", "program": "VASP 6.6.1, with our DFT code for the band gap and the permittivities, and pydefect 0.10.1 for the correction", "known_error": "Only two deep acceptors' levels were checked, which were 0.06 and 0.13 eV deeper than measured."}, "notes": ["Charges from +3 to −1 were calculated, in a supercell of 80 atoms whose images lie 9.7 Å apart. There, at one mean-value k-point, away from Γ, VASP relaxed 15 defect structures with PBEsol, and then, with r²SCAN, the best at each charge that the defect held. A relaxation stops, often at its first step in the second functional, once it is predicted to gain under 4 meV more in the first or 8 meV in the second, and that gain is counted. One that runs out of steps may have up to 50 meV left. The size correction (after Kumagai and Oba) uses a static permittivity of 19 to 27 by axis.", "This Al has no valence electron left to give once the defect's charge is −1, so at +1 the further holes are on the host's atoms, some of which may have formed a new bond. Only the nearest neighbours are listed, so longer bonds may be left out.", "In such a compound of Ti, HSE06's gap may be too wide as well as too narrow, and the levels' depths err with it.", "The remaining notes are on the crystal's structure and ground state.", "In a wide-gap oxide of Ti, V, Nb, Ta, Mo or W, the gap in r²SCAN is typically 0 to 15% below the measured edge of absorption, by our tests."], "caution": "Some of these results are doubtful; see the notes after them.", "values": {"host_band_gap_eV": 4.48, "stable_charges": [2, 1, -1], "transition_levels": [{"charges": "+2/+1", "above_valence_band_eV": 0.75, "below_conduction_band_eV": 3.74}, {"charges": "+1/-1", "above_valence_band_eV": 1.42, "below_conduction_band_eV": 3.06}]}, "structure": {"cell": {"a": 3.729, "b": 9.725, "c": 10.015}, "sites": [["Mg", "4c", 0, 0.196, 0.25], ["Ti", "8f", 0, 0.1328, 0.5672], ["O", "4c", 0, 0.7832, 0.25], ["O", "8f", 0, 0.0465, 0.113], ["O", "8f", 0, 0.3137, 0.0623]], "relaxed_in": "r²SCAN", "starting_structure": "a calculated one from the Materials Project"}, "ground_state": {"method": "r²SCAN", "program": "our DFT code", "energy_above_hull_meV_per_atom": 0, "magnetic_order": "none"}, "notes_on_the_results": {"notes": ["VASP then ran HSE06 on four of the defect's structures and on the perfect cell, with the atoms held. Those are the states that were stable in r²SCAN or might become so, and the hybrid hasn't tested any other charge. The valence-band top is the perfect cell's highest level, moved by r²SCAN's step from its k-point to the true top, and the gap of 4.5 eV is HSE06's by our DFT code.", "As the Fermi level rises through the gap, the defect's charge goes from +2 to +1, then −1. (+2/+1) lies 0.75 eV above the valence-band top and 3.74 eV below the conduction-band bottom. (+1/−1) lies 1.42 eV above the valence-band top and 3.06 eV below the conduction-band bottom. It takes more than one electron at once (negative U), and there the charge 0 lies 0.35 eV higher.", "Counting from the valence-band top, the study from r²SCAN's energies, in the same gap, has (+2/+1) at 0.75 eV; (+1/−1) at 1.18 eV.", "At a charge of −1, it has 6 O at 1.83 to 2.13 Å, where Ti had 6 O at 1.80 to 2.19 Å. At a charge of +1, it has 5 O at 1.79 to 1.86 Å, where Ti had 6 O at 1.80 to 2.19 Å, and lies 0.5 Å off the site, and one O atom has moved 1.0 Å off its site. At a charge of +2, with one unpaired electron and 86% of the atoms' spin on two O, it has 5 O at 1.77 to 1.86 Å, where Ti had 6 O at 1.80 to 2.19 Å, and lies 0.6 Å off the site, and one O atom has moved 1.2 Å off its site.", "At a charge of +2, HSE06 leaves a force of 1.7 eV/Å, net of any in the perfect cell, on an atom, so that state might gain up to some tenths of an eV by relaxing."]}, "run_times": {"this_property": ["Our DFT code, r²SCAN single point (16 atoms, 48 k-points): 5 s on 4 vCPUs (AMD EPYC).", "Our DFT code, HSE06 single point with band energies (16 atoms, 30 k-points, bands at 3 k-points): 40 s on 16 vCPUs (AMD EPYC).", "Our DFT code, r²SCAN single point with band energies (16 atoms, 108 k-points, bands at 4 k-points): 7 s on 4 vCPUs (AMD EPYC).", "Our DFT code, r²SCAN DFPT Γ-point phonons, permittivity and Born charges with their ground state (16 atoms, 48 k-points, further k-points of its own for the field's response): 28 s on 16 vCPUs (AMD EPYC).", "pydefect, finite-size charge corrections, 19 runs: 2 to 3 s each on 4 vCPUs (AMD EPYC), summing to 44 s.", "Its runs, timed or not, include those on the perfect crystal, and the semilocal search for the defect's structures."]}}